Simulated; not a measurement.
{"formula": "K3NaOs2O9", "space_group": "P6_3/mmc", "property": "magnetic moments under pressure", "method": {"name": "r²SCAN, from cells of slightly less and more volume with the shape and atoms relaxed, at 0 K", "program": "dft", "known_error": "In our tests of r²SCAN on three strongly magnetic metals, the net moment's fall with pressure was within 12% of the measured one in two of them, but three times too small in YFe₂, and in 29 crystals whose d ln m/d ln V was 1 or more, another meta-GGA found no magnetic order in half, and typically differed by a factor of two in the rest."}, "notes": ["The values leave out spin–orbit coupling.", "The remaining notes are on the crystal's structure and ground state.", "Without a U, r²SCAN can turn an insulating oxide or halide with moments into a metal.", "The magnetic orders were compared without spin–orbit coupling, which is strong on Os, and can change which is lowest.", "r²SCAN can give a metal moments that are too large, or that the real one lacks, and can choose the wrong order."], "caution": "The crystal's structure or ground state is in some doubt; see the notes after the results.", "structure": {"cell": {"a": 5.971, "c": 14.316}, "sites": [["K", "2b", 0, 0, 0.25], ["K", "4f", "1/3", "2/3", 0.1061], ["Na", "2a", 0, 0, 0], ["Os", "4f", "1/3", "2/3", 0.6496], ["O", "6h", 0.531, 0.062, 0.25], ["O", "12k", 0.1814, 0.3628, 0.5912]], "relaxed_in": "r²SCAN", "starting_structure": "a measured one from the Crystallography Open Database"}, "values": {"log_moment_slope_with_log_volume": 0.29, "hydrostatic_bulk_modulus_GPa": 48.8}, "ground_state": {"method": "r²SCAN", "program": "dft", "energy_above_hull_meV_per_atom": 0, "magnetic_order": "antiferromagnetic", "kind_of_order_is_decided_in_this_method": false}, "notes_on_the_results": {"notes": ["With 2% less and more volume (steps of 0.02 in ln V), and the shape and atoms relaxed, in the same magnetic order, the pressure changes by +1.03 and −0.92 GPa, which is a bulk modulus of 48.8 GPa. Each 1% of volume changes a by 0.34% and c by 0.32%.", "The integral of the spin density's size, which is 0.15 μB per atom, changes by −0.59% when squeezed and by +0.55% when stretched, so d ln m/d ln V is 0.29.", "The remaining notes are on the crystal's structure and ground state.", "The magnetic order is undecided, since the lowest states are too close to rank with confidence.", "In its magnetic order, a distortion strains the crystal by up to 0.5% and shifts atoms by up to 0.09 Å, which is averaged out in the structure that is given.", "Spin–orbit coupling takes the ground state's density of states at the Fermi level from 0.13 to 0.21 per eV per atom."]}, "run_times": {"this_property": ["r²SCAN relaxation in a fixed cell, 6 runs (60 atoms, 120 k-points, spin-polarised): from 1.7 min (1 step) to 10 min (8 steps) on 16 vCPUs (AMD EPYC), summing to 31 min."]}}